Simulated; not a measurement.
{"formula": "Co3InN", "space_group": "Pm-3m", "property": "surface energy and work function", "of": {"face": "(1 1 0)", "termination": "half a plane of Co, with CoInN at 1.35 Å beneath it as cut"}, "method": {"name": "r²SCAN on a slab", "program": "dft", "known_error": "In our r²SCAN tests on four faces of Fe and Ni, work functions were 0.25 to 1.0 eV too low, and Fe's mean surface energy matched measurement; other magnets' are untested."}, "notes": ["The slab was started in the crystal's magnetic order, and no other was tried at the face.", "The surface stress is rough: in our test on one face of a metal, it went from 0.8 to 1.9 N/m with the mesh and the thickness.", "The moments are sizes, for each element's outermost atoms, however deep those lie. Each is within a sphere whose radius is about 0.4 of its atom's shortest bond, so a change in that bond at the face changes the value by that alone.", "The cut leaves half of one plane on each side, and a face that ends in a whole plane can have very different values.", "The cut breaks 29.1 Co–Co (2.70 Å), 29.1 Co–In (2.70 Å) and 9.7 Co–N (1.91 Å) bonds per nm², for the two new faces together.", "The slab is bare and stoichiometric. A learned potential (PET-OMat) chose its cut and starting positions, from which r²SCAN relaxed it. A reconstruction may have been missed, and no other thickness was tried.", "The remaining notes are on the crystal's structure and ground state.", "r²SCAN can give a metal moments that are too large, or that the real one lacks, and can choose the wrong order.", "r²SCAN puts the magnetic metals Cr, Fe and Co too low in energy beside many of their compounds, so this crystal's energy above the hull may be too high."], "structure": {"cell": {"a": 3.821}, "sites": [["Co", "3c", 0, 0.5, 0.5], ["In", "1a", 0, 0, 0], ["N", "1b", 0.5, 0.5, 0.5]], "relaxed_in": "r²SCAN", "starting_structure": "a calculated one from the Materials Project", "slab": {"atoms": 40, "thickness_A": 10.8, "surface_cell": {"a": 5.4, "b": 7.64, "gamma": 90.0}}}, "values": {"surface_energy_J_per_m2": 1.63, "work_function_eV": 4.44, "tensile_surface_stress_averaged_over_directions_N_per_m": 1.6, "outer_atoms_move_out_from_slab_middle_A": {"Co": -0.3}, "moment_within_spheres_of_topmost_atoms_μB": {"Co": 1.66}, "their_moment_within_spheres_in_the_crystal_μB": {"Co": 1.09}}, "ground_state": {"method": "r²SCAN", "program": "dft", "energy_above_hull_meV_per_atom": 41, "magnetic_order": "ferromagnetic"}, "run_times": {"this_property": ["The learned potential PET-OMat, first guess at the structure, which DFT may not use (5 atoms): 8 s on 4 vCPUs (Intel Xeon).", "The learned potential PET-OMat, screening and relaxations of candidate slabs, 3 runs (at most 96 atoms): from 28 s (1 face) to 1.9 min (7 faces) on 16 vCPUs, summing to 2.9 min.", "r²SCAN relaxation in a fixed cell, 4 runs (spin-polarised, cell with vacuum): from 25 s (15 atoms, 100 k-points, 6 steps) to 4.5 min (50 atoms, 28 k-points, 8 steps) on 16 vCPUs (AMD EPYC), summing to 7.5 min.", "r²SCAN single point, 6 runs (spin-polarised): from 29 s (15 atoms, 225 k-points, cell with vacuum) to 3.8 min (50 atoms, 60 k-points, cell with vacuum) on 16 vCPUs, summing to 8.6 min.", "r²SCAN single point, 2 runs (5 atoms, spin-polarised): 24 s (3,825 k-points) and 27 s (3,000 k-points) on 4 vCPUs (AMD EPYC).", "Together these used 5.1 vCPU-hours.", "These runs were for 4 cuts of its faces together."]}}